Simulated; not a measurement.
{"material": "amorphous SiO₂/largely crystalline HfO₂ with an oxide layer of 75% Al and 25% Eu", "family": "dipole layers between amorphous silica and largely crystalline hafnia", "design": {"dopant": "Eu", "codopant": "Al", "share": 75}, "added_cations_1e14_per_cm2": {"Al": 5.44, "Eu": 1.81}, "method": "Learned potentials made this structure. NEP89 quenched the two films, and PET-MAD relaxed them, and then, with every mass set to 25 u, melted the middle of the stack at 5000 K, held it at 3200 K for 4.5 ps, cooled it to 1400 K in 9 ps and then to 100 K, and relaxed it. r²SCAN in VASP at 420 eV (PAW, Γ point, dipole correction) then relaxed it for up to 12 steps, towards 0.12 eV/Å. Atoms tagged 0 stayed where the potentials put them, and those tagged 2 moved as one body. A threshold shift is the vacuum step of a blank, which is the same stack with a layer of HfO₂, less this stack's. The learned potential is poor for open 4f shells, so it melted Y in place of Eu, and only the DFT relaxation tells the two apart. There Eu is trivalent, with its 4f electrons held in the core, so their levels are left out of the gap. Our DFT code has no PAW file of Eu, Gd or Yb with 4f in the core, so VASP calculated these cells. The undoped ones are our DFT code's.", "check_against_measurements": "This method missed its check: for six elements, differences between mean shifts were 0.32 V off, where 0.25 was allowed and predicting no change gives 0.44. That supports a large change's direction, and not its size. The other quantities are unchecked. Measured with Al alone, in other stacks: +40 mV for each 10¹⁴/cm² (Suarez-Segovia et al., IEEE Electron Device Letters), and +0.12 V for 0.56 nm of its oxide (Zheng et al., IEEE Transactions on Electron Devices, 2022). No measured shift was compared for Eu.", "limits": "There is no silicon channel, gate metal or fixed charge, and the layer was put at the interface by hand. The potentials have no explicit long-range electrostatics. PET-MAD's energies favour large dipoles more than r²SCAN's do, so it probably exaggerates differences between layers. The slab's free faces can set its gap. The melt's height is fixed by an assumed volume for each oxide, which the added thickness mostly repeats.", "note": "This is one small glass. Its step scatters from glass to glass by 0.6 to 1.2 V, depending on the layer, so only the mean of many is a prediction. A state's shares are of its weight inside VASP's PAW spheres, and another division would give other shares.", "zero_of_the_shifts": "The blank only adds HfO₂ to HfO₂, which should shift nothing, yet its vacuum step lies 0.26 ± 0.05 V from that of the stack with no layer, for an unknown cause. So the zero of these shifts is unsure by about that much, and those from the blank were mostly more negative than the measured ones.", "threshold_shift_of_all_cells_V": {"mean": 0.061, "standard_error": 0.088, "cells": 125, "mean_from_the_stack_with_no_layer": 0.329}, "r2SCAN": {"vacuum_step_hafnia_less_silica_eV": -1.727, "slab_gap_eV": 3.139, "highest_filled_state_shares": {"O": 0.98, "Si": 0.01, "Hf": 0.0, "Eu": 0.01, "Al": 0.0}, "lowest_empty_state_shares": {"O": 0.14, "Si": 0.0, "Hf": 0.85, "Eu": 0.01, "Al": 0.0}, "threshold_shift_V": 0.776, "largest_force_left_eV_per_angstrom": 0.089, "dopants": {"Al": {"effective_coordination_number": 4.33, "oxygen_bond_angstrom": 1.827, "share_of_its_oxygens_on_Si": 0.4, "share_of_its_oxygens_on_Hf": 0.6}, "Eu": {"effective_coordination_number": 5.35, "oxygen_bond_angstrom": 2.308, "share_of_its_oxygens_on_Si": 0.42, "share_of_its_oxygens_on_Hf": 0.67}}, "Si_O_Si_bridges": 40, "oxygens_on_one_Si": 16, "O_O_bonds": 0}, "structure_from_the_learned_potentials": {"cell_angstrom": [10.5, 10.5, 28.0], "elements": "O O O O Si O O Si O O O Si O O Si O O Si O O O O O O O O O O Si O Si O Si O O Si O Si O O O O Si O Si O O Si O O Si Si Si O O Si O O O O O Si Si O Si Si O Si Si Si O O O O O O O O O O Hf Hf Hf Hf Hf O Hf O O Hf Hf O O O O O O O O Hf O O O Hf Hf O Hf O O Hf Hf O Hf O O Hf O O O O O O Hf O O Hf Hf Hf O O Hf Hf Hf O Hf O O O O O O O O O O Eu O Al O O O Al O O Eu Al Al Al Al O O O O O", "tags": "01000010101100001000110010110110011101110110101010101000111111100011011021212121222121112212122222112212122111122221211112211211211122221111122111111111111111111111", "positions_angstrom": [[1.927, 1.31, 7.519], [5.046, 10.387, 9.515], [3.949, 4.829, 5.748], [0.362, 1.265, 5.398], [1.901, 1.433, 5.886], [4.692, 8.739, 5.264], [6.73, 9.555, 12.208], [2.369, 4.428, 5.878], [0.058, 2.432, 12.108], [0.579, 6.617, 7.322], [2.647, 6.377, 9.772], [8.699, 9.742, 17.93], [9.398, 4.539, 7.099], [5.057, 4.369, 7.948], [8.849, 8.543, 5.943], [2.846, 0.21, 5.372], [0.795, 9.624, 12.091], [0.757, 1.27, 8.635], [10.086, 7.746, 5.222], [2.122, 8.178, 5.743], [2.424, 5.829, 14.176], [8.907, 7.873, 12.151], [7.41, 8.107, 5.31], [7.438, 3.297, 8.324], [8.0, 3.764, 10.819], [5.612, 6.641, 6.557], [4.747, 7.808, 9.255], [2.651, 8.913, 10.427], [5.364, 5.053, 6.518], [0.901, 6.821, 11.86], [5.389, 6.319, 11.848], [6.166, 9.104, 7.382], [8.04, 3.655, 6.847], [1.754, 4.27, 11.508], [0.489, 5.025, 9.418], [9.132, 8.029, 9.13], [9.86, 1.13, 7.831], [0.917, 9.572, 13.689], [3.126, 3.901, 9.497], [0.868, 2.542, 9.679], [2.357, 2.89, 5.324], [7.976, 8.895, 9.888], [9.82, 6.667, 11.486], [6.804, 4.389, 6.036], [1.485, 2.517, 11.218], [1.598, 4.3, 7.333], [7.322, 1.277, 10.458], [5.981, 8.136, 6.074], [6.678, 7.075, 11.301], [1.528, 5.65, 5.123], [7.235, 2.726, 9.85], [9.491, 1.085, 6.244], [4.709, 4.176, 9.509], [8.904, 10.156, 5.792], [3.611, 9.394, 7.57], [0.962, 7.053, 5.804], [6.702, 3.389, 15.482], [0.109, 8.454, 9.652], [9.125, 6.582, 9.953], [1.014, 0.184, 9.733], [5.086, 5.185, 10.726], [7.548, 8.42, 11.387], [3.537, 7.603, 10.304], [8.875, 8.168, 7.518], [4.966, 9.235, 8.461], [0.256, 5.11, 7.837], [4.101, 7.302, 11.791], [1.998, 4.945, 10.003], [3.306, 9.262, 5.97], [1.121, 9.337, 10.544], [5.536, 2.871, 9.985], [8.444, 2.309, 6.024], [2.377, 6.52, 22.815], [2.417, 0.068, 19.299], [2.372, 1.271, 22.818], [2.503, 7.807, 17.599], [5.874, 8.96, 22.874], [0.962, 4.622, 16.789], [4.122, 1.311, 20.864], [1.007, 0.171, 16.844], [9.375, 5.149, 21.344], [4.125, 2.564, 22.448], [0.626, 7.813, 22.445], [5.727, 7.062, 15.103], [7.623, 7.813, 22.445], [3.925, 0.193, 17.239], [3.791, 6.614, 18.59], [9.807, 2.531, 18.816], [7.624, 1.313, 20.863], [0.625, 2.563, 22.446], [0.664, 4.283, 18.671], [2.375, 8.961, 22.877], [6.018, 0.496, 15.807], [0.626, 4.035, 21.057], [0.621, 1.312, 20.862], [2.375, 3.712, 22.875], [9.373, 6.517, 22.816], [7.622, 6.563, 20.861], [5.689, 5.305, 19.031], [0.792, 1.026, 18.672], [5.873, 6.52, 22.815], [9.375, 3.709, 22.869], [5.182, 7.985, 18.393], [2.377, 10.399, 21.349], [6.934, 10.296, 14.111], [5.874, 1.271, 22.818], [5.874, 5.15, 21.344], [5.629, 2.626, 18.397], [9.685, 10.17, 19.132], [5.763, 9.657, 17.506], [3.952, 1.451, 18.813], [7.624, 9.286, 21.058], [5.875, 10.4, 21.348], [9.375, 8.957, 22.869], [5.875, 3.711, 22.872], [8.654, 4.029, 15.652], [4.122, 6.561, 20.858], [8.627, 0.424, 14.528], [3.934, 5.454, 16.846], [2.144, 2.564, 18.552], [6.52, 5.996, 16.518], [4.124, 4.034, 21.058], [4.124, 7.812, 22.446], [0.595, 0.641, 14.21], [4.191, 3.09, 15.757], [7.625, 2.564, 22.446], [2.681, 9.322, 16.402], [7.757, 2.291, 18.833], [4.125, 9.284, 21.059], [2.325, 5.258, 19.259], [2.488, 4.462, 15.529], [5.59, 4.22, 17.101], [9.376, 10.399, 21.346], [0.628, 9.286, 21.059], [2.375, 5.149, 21.345], [7.624, 4.036, 21.056], [9.911, 2.319, 15.839], [7.787, 3.937, 17.657], [5.623, 0.151, 19.224], [5.752, 1.384, 13.454], [9.507, 5.316, 19.198], [9.375, 1.267, 22.818], [0.624, 6.56, 20.861], [9.378, 9.332, 16.511], [7.328, 8.272, 14.859], [7.592, 6.35, 18.564], [5.59, 5.995, 13.433], [5.525, 2.084, 15.051], [2.307, 9.256, 14.456], [2.808, 1.75, 11.581], [4.672, 8.565, 15.835], [1.204, 5.338, 12.946], [9.763, 5.24, 12.344], [10.352, 8.541, 14.329], [5.213, 0.996, 11.229], [9.126, 3.625, 12.071], [9.083, 7.825, 15.245], [0.007, 2.368, 13.99], [10.02, 0.459, 15.677], [7.833, 0.637, 17.72], [7.618, 8.578, 18.123], [9.046, 6.063, 15.58], [8.883, 3.281, 13.781], [1.144, 3.736, 14.111]]}, "structure_after_r2SCAN": {"cell_angstrom": [10.5, 10.5, 28.0], "elements": "O O O O Si O O Si O O O Si O O Si O O Si O O O O O O O O O O Si O Si O Si O O Si O Si O O O O Si O Si O O Si O O Si Si Si O O Si O O O O O Si Si O Si Si O Si Si Si O O O O O O O O O O Hf Hf Hf Hf Hf O Hf O O Hf Hf O O O O O O O O Hf O O O Hf Hf O Hf O O Hf Hf O Hf O O Hf O O O O O O Hf O O Hf Hf Hf O O Hf Hf Hf O Hf O O O O O O O O O O Eu O Al O O O Al O O Eu Al Al Al Al O O O O O", "tags": "01000010101100001000110010110110011101110110101010101000111111100011011021212121222121112212122222112212122111122221211112211211211122221111122111111111111111111111", "positions_angstrom": [[1.927, 1.31, 7.519], [5.061, 10.413, 9.473], [3.949, 4.829, 5.748], [0.362, 1.265, 5.398], [1.901, 1.433, 5.886], [4.692, 8.739, 5.264], [6.575, 9.429, 12.17], [2.369, 4.428, 5.878], [-0.128, 2.406, 12.066], [0.579, 6.617, 7.322], [2.625, 6.338, 9.803], [8.309, 9.666, 17.838], [9.398, 4.539, 7.099], [5.057, 4.369, 7.948], [8.849, 8.543, 5.943], [2.846, 0.21, 5.372], [0.582, 9.572, 12.045], [0.757, 1.27, 8.635], [10.086, 7.746, 5.222], [2.122, 8.178, 5.743], [2.214, 5.711, 14.228], [8.803, 7.788, 12.134], [7.41, 8.107, 5.31], [7.438, 3.297, 8.324], [7.826, 3.877, 10.79], [5.612, 6.641, 6.557], [4.702, 7.831, 9.288], [2.574, 8.875, 10.501], [5.364, 5.053, 6.518], [0.81, 6.752, 11.856], [5.306, 6.209, 11.831], [6.166, 9.104, 7.382], [8.04, 3.655, 6.847], [1.676, 4.217, 11.514], [0.458, 5.007, 9.418], [9.07, 8.01, 9.12], [9.86, 1.13, 7.831], [0.649, 9.495, 13.64], [3.055, 3.85, 9.476], [0.787, 2.533, 9.679], [2.357, 2.89, 5.324], [7.867, 8.812, 9.877], [9.737, 6.602, 11.462], [6.804, 4.389, 6.036], [1.332, 2.495, 11.238], [1.598, 4.3, 7.333], [7.29, 1.346, 10.57], [5.981, 8.136, 6.074], [6.62, 6.933, 11.31], [1.528, 5.65, 5.123], [7.167, 2.745, 9.846], [9.491, 1.085, 6.244], [4.632, 4.134, 9.466], [8.904, 10.156, 5.792], [3.611, 9.394, 7.57], [0.962, 7.053, 5.804], [6.381, 3.184, 15.441], [0.036, 8.471, 9.618], [9.094, 6.55, 9.914], [1.043, 0.17, 9.712], [4.957, 5.115, 10.708], [7.438, 8.317, 11.367], [3.488, 7.59, 10.328], [8.875, 8.168, 7.518], [4.966, 9.235, 8.461], [0.256, 5.11, 7.837], [4.074, 7.27, 11.809], [1.956, 4.91, 10.016], [3.306, 9.262, 5.97], [1.042, 9.324, 10.528], [5.466, 2.832, 9.91], [8.444, 2.309, 6.024], [1.981, 6.354, 22.708], [2.03, -0.08, 19.209], [1.976, 1.105, 22.711], [2.161, 7.652, 17.554], [5.478, 8.794, 22.767], [0.587, 4.46, 16.718], [3.726, 1.144, 20.757], [0.644, 0.014, 16.76], [8.979, 4.983, 21.236], [3.729, 2.397, 22.341], [0.23, 7.646, 22.338], [5.396, 6.915, 15.011], [7.227, 7.647, 22.338], [3.541, 0.012, 17.157], [3.41, 6.436, 18.522], [9.447, 2.388, 18.749], [7.228, 1.147, 20.756], [0.229, 2.396, 22.339], [0.284, 4.12, 18.59], [1.979, 8.794, 22.77], [5.7, 0.272, 15.791], [0.23, 3.868, 20.95], [0.225, 1.145, 20.755], [1.979, 3.546, 22.768], [8.977, 6.351, 22.709], [7.226, 6.396, 20.754], [5.314, 5.103, 18.963], [0.418, 0.877, 18.58], [5.477, 6.353, 22.708], [8.979, 3.542, 22.762], [4.881, 7.723, 18.32], [1.981, 10.233, 21.242], [6.633, 10.138, 14.069], [5.478, 1.104, 22.711], [5.478, 4.983, 21.238], [5.28, 2.443, 18.343], [9.321, 10.012, 19.044], [5.352, 9.432, 17.444], [3.58, 1.278, 18.712], [7.228, 9.12, 20.951], [5.479, 10.233, 21.241], [8.979, 8.791, 22.762], [5.479, 3.545, 22.765], [8.301, 3.891, 15.589], [3.726, 6.394, 20.752], [8.308, 0.302, 14.441], [3.562, 5.236, 16.855], [1.771, 2.392, 18.446], [6.117, 5.8, 16.386], [3.728, 3.867, 20.951], [3.728, 7.645, 22.338], [0.281, 0.558, 14.145], [3.865, 2.893, 15.764], [7.229, 2.397, 22.339], [2.324, 9.154, 16.333], [7.405, 2.21, 18.787], [3.729, 9.118, 20.952], [1.94, 5.088, 19.179], [2.174, 4.294, 15.534], [5.238, 4.038, 17.052], [8.98, 10.232, 21.239], [0.232, 9.119, 20.952], [1.979, 4.982, 21.238], [7.228, 3.869, 20.95], [9.559, 2.197, 15.771], [7.419, 3.82, 17.582], [5.202, -0.053, 19.136], [5.457, 1.211, 13.472], [9.13, 5.131, 19.122], [8.979, 1.1, 22.711], [0.228, 6.394, 20.754], [8.986, 9.234, 16.425], [6.996, 8.121, 14.804], [7.218, 6.234, 18.438], [5.433, 5.785, 13.39], [5.203, 1.878, 15.07], [2.054, 9.2, 14.38], [2.644, 1.708, 11.61], [4.3, 8.367, 15.792], [1.054, 5.252, 12.934], [9.666, 5.172, 12.318], [10.098, 8.472, 14.336], [5.007, 1.026, 11.228], [8.944, 3.594, 12.022], [8.772, 7.718, 15.179], [-0.262, 2.287, 13.951], [9.684, 0.33, 15.591], [7.506, 0.589, 17.682], [7.223, 8.508, 18.016], [8.689, 5.96, 15.562], [8.638, 3.237, 13.714], [0.931, 3.604, 14.072]]}, "run_times": ["melt and quench of 2 cells with the learned potential PET-MAD, 64 runs (164 atoms): 3,118 to 6,490 s each on 4 vCPUs (AMD EPYC).", "r²SCAN relaxation in VASP, 128 runs (164 atoms): 824 to 10,440 s each on 16 vCPUs (AMD EPYC, Intel Xeon).", "HSE06 single point in VASP, 4 runs (164 atoms): 1,146 to 2,116 s each on 16 vCPUs (AMD EPYC)."]}